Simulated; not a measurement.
{"material": "amorphous SiO₂/largely crystalline HfO₂ with an oxide layer of 75% Be and 25% Y", "family": "dipole layers between amorphous silica and largely crystalline hafnia", "design": {"dopant": "Be", "codopant": "Y", "share": 25}, "added_cations_1e14_per_cm2": {"Be": 5.44, "Y": 1.81}, "method": "Learned potentials made this structure. NEP89 quenched the two films, and PET-MAD relaxed them, and then, with every mass set to 25 u, melted the middle of the stack at 5000 K, held it at 3200 K for 4.5 ps, cooled it to 1400 K in 9 ps and then to 100 K, and relaxed it. r²SCAN at 500 eV (PAW, Γ point, dipole correction) then relaxed it for up to 12 steps, towards 0.12 eV/Å. Atoms tagged 0 stayed where the potentials put them, and those tagged 2 moved as one body. The undoped stacks' and crystalline oxides' values were calculated beforehand in the DFT code, with the same PAW files. A threshold shift is the vacuum step of a blank, which is the same stack with a layer of HfO₂, less this stack's.", "check_against_measurements": "This method missed its check: for six elements, differences between mean shifts were 0.32 V off, where 0.25 was allowed and predicting no change gives 0.44. That supports a large change's direction, and not its size. The other quantities are unchecked. No measured shift was compared for Be. Measured with Y alone, in other stacks: −0.14 V for 0.1 nm of its oxide, and −0.22 V for 0.7 nm (Zheng et al., IEEE Transactions on Electron Devices, 2022).", "limits": "There is no silicon channel, gate metal or fixed charge, and the layer was put at the interface by hand. The potentials have no explicit long-range electrostatics. PET-MAD's energies favour large dipoles more than r²SCAN's do, so it probably exaggerates differences between layers. The slab's free faces can set its gap. The melt's height is fixed by an assumed volume for each oxide, which the added thickness mostly repeats.", "note": "This is one small glass. Its step scatters from glass to glass by 0.6 to 1.2 V, depending on the layer, so only the mean of many is a prediction. A state's shares are as the DFT code divides it among the atoms, and another division would give other shares.", "zero_of_the_shifts": "The blank only adds HfO₂ to HfO₂, which should shift nothing, yet its vacuum step lies 0.26 ± 0.05 V from that of the stack with no layer, for an unknown cause. So the zero of these shifts is unsure by about that much, and those from the blank were mostly more negative than the measured ones. This layer's mean shift is negative from the blank and positive from the stack with no layer, so the calculation doesn't show which way it moves a threshold.", "threshold_shift_of_all_cells_V": {"mean": -0.084, "standard_error": 0.073, "cells": 128, "mean_from_the_stack_with_no_layer": 0.18}, "r2SCAN": {"vacuum_step_hafnia_less_silica_eV": -1.806, "slab_gap_eV": 3.692, "highest_filled_state_shares": {"O": 0.95, "Si": 0.04, "Hf": 0.01, "Y": 0.0, "Be": 0.01}, "lowest_empty_state_shares": {"O": 0.39, "Si": 0.0, "Hf": 0.6, "Y": 0.0, "Be": 0.0}, "threshold_shift_V": 1.352, "largest_force_left_eV_per_angstrom": 0.091, "dopants": {"Be": {"effective_coordination_number": 3.28, "oxygen_bond_angstrom": 1.593, "share_of_its_oxygens_on_Si": 0.26, "share_of_its_oxygens_on_Hf": 0.79}, "Y": {"effective_coordination_number": 6.14, "oxygen_bond_angstrom": 2.348, "share_of_its_oxygens_on_Si": 0.58, "share_of_its_oxygens_on_Hf": 0.67}}, "Si_O_Si_bridges": 41, "oxygens_on_one_Si": 15, "O_O_bonds": 0}, "structure_from_the_learned_potentials": {"cell_angstrom": [10.5, 10.5, 28.0], "elements": "O O Si Si Si O O O Si O O Si O O Si O Si O Si Si O O O O O Si O Si O O O O Si O Si Si O O Si O O O O Si O O O O O O Si O O Si O O O O O O Si O Si O Si Si O O O Si Si O O O O O O O Hf O O Hf O Hf O Hf Hf O Hf O Hf Hf O O Hf O O O Hf O O O O O O Hf O O Hf O O Hf O O Hf O Hf O Hf O Hf Hf Hf O Hf O Hf O O O Hf O O O O O O O O O Hf O O Hf O O O Y O O O Be O Be Be Be Y Be O Be O", "tags": "11100011100110011011101000011110000000100010011110101111001111101011100022111121112122111221121122212221122111211111211112212211121212112211111211111111111111111", "positions_angstrom": [[4.594, 9.908, 10.734], [9.489, 0.502, 10.666], [0.866, 6.568, 11.027], [5.177, 0.056, 6.81], [10.236, 8.836, 7.196], [8.065, 0.122, 8.509], [9.865, 0.248, 14.959], [1.96, 10.474, 10.548], [6.908, 2.833, 10.917], [1.141, 4.42, 7.589], [4.697, 5.555, 5.629], [4.543, 3.916, 16.336], [8.503, 2.914, 10.481], [2.021, 5.082, 5.224], [1.091, 3.98, 6.023], [1.24, 8.11, 11.084], [4.737, 9.473, 12.353], [6.965, 6.523, 6.772], [8.989, 9.883, 9.64], [4.877, 4.867, 9.451], [1.151, 6.173, 9.481], [5.476, 10.496, 8.373], [8.008, 6.676, 9.167], [4.266, 1.364, 6.41], [8.49, 2.088, 6.78], [3.159, 6.142, 5.755], [2.283, 10.496, 5.439], [5.01, 0.634, 9.821], [1.575, 5.687, 12.157], [0.83, 2.242, 10.024], [5.002, 6.291, 10.267], [9.384, 10.019, 6.4], [2.674, 8.983, 5.953], [4.204, 9.258, 6.53], [2.622, 1.268, 6.423], [8.585, 3.684, 6.436], [8.774, 4.814, 7.617], [2.877, 6.382, 7.342], [2.138, 1.268, 9.606], [6.706, 0.15, 6.203], [2.934, 7.616, 5.071], [1.292, 8.655, 6.784], [0.818, 9.975, 12.891], [8.154, 0.487, 6.931], [1.854, 2.555, 5.844], [8.341, 8.723, 10.589], [3.275, 4.662, 9.233], [6.789, 3.084, 12.564], [5.838, 3.913, 10.35], [9.471, 7.399, 7.003], [8.353, 10.159, 14.886], [7.084, 4.106, 5.845], [7.311, 6.318, 11.665], [9.892, 2.052, 10.861], [6.312, 1.408, 10.45], [5.803, 8.267, 11.914], [10.009, 3.853, 5.59], [5.543, 4.683, 7.993], [3.187, 8.888, 12.561], [9.757, 6.471, 11.191], [8.391, 7.097, 10.666], [5.148, 5.973, 13.039], [1.792, 9.429, 11.783], [2.164, 1.002, 7.983], [5.69, 6.693, 11.677], [2.068, 5.464, 8.405], [10.092, 2.384, 12.435], [3.727, 1.697, 9.794], [8.798, 3.539, 15.258], [8.352, 6.4, 7.635], [6.032, 5.204, 6.519], [10.206, 9.215, 8.776], [9.395, 3.318, 21.284], [1.889, 10.179, 20.666], [9.597, 1.672, 19.165], [6.993, 7.048, 15.084], [9.575, 7.697, 15.787], [2.631, 5.041, 18.928], [3.332, 8.579, 21.114], [10.468, 3.598, 17.143], [7.515, 9.665, 16.268], [1.116, 8.052, 16.184], [9.974, 8.663, 22.929], [5.818, 3.615, 19.809], [1.92, 1.584, 22.591], [3.101, 1.543, 20.928], [7.801, 7.425, 17.04], [4.912, 5.58, 20.053], [5.967, 0.405, 17.195], [4.149, 3.361, 21.08], [8.706, 1.4, 21.08], [0.635, 0.299, 18.926], [7.189, 1.957, 17.325], [6.83, 4.735, 21.825], [5.912, 0.202, 20.254], [1.976, 9.592, 15.294], [9.786, 7.013, 21.043], [7.232, 7.726, 22.856], [5.957, 6.599, 21.904], [8.343, 5.449, 16.908], [9.9, 10.154, 20.789], [1.524, 3.535, 20.791], [2.001, 8.631, 22.744], [6.834, 2.053, 20.754], [5.151, 8.82, 14.13], [0.646, 6.905, 22.504], [1.743, 6.794, 20.806], [2.037, 1.789, 19.233], [8.47, 3.433, 17.574], [10.274, 5.032, 19.48], [1.912, 5.01, 22.814], [2.774, 0.942, 16.154], [4.904, 1.01, 15.599], [8.097, 8.865, 13.897], [10.33, 2.403, 14.334], [6.004, 7.186, 18.014], [8.74, 5.222, 21.045], [5.223, 4.213, 17.833], [1.184, 3.689, 18.74], [3.284, 2.915, 16.551], [10.091, 5.324, 15.685], [3.043, 5.155, 21.105], [0.532, 3.367, 22.485], [0.973, 8.825, 18.18], [8.402, 8.522, 21.451], [9.916, 1.402, 22.772], [4.188, 6.212, 18.065], [7.716, 4.192, 19.294], [7.544, 0.947, 14.346], [7.399, 10.316, 21.448], [5.869, 1.786, 13.972], [9.936, 5.193, 22.825], [1.059, 0.862, 17.146], [5.416, 8.37, 20.667], [7.389, 7.032, 20.39], [3.181, 7.682, 16.743], [3.962, 6.746, 22.166], [4.328, 0.003, 21.352], [3.887, 10.201, 17.514], [9.045, 7.765, 18.56], [0.288, 6.993, 19.059], [5.071, 1.611, 19.065], [5.592, 3.589, 15.104], [0.708, 10.252, 22.378], [1.599, 1.474, 14.558], [4.08, 5.474, 16.075], [9.094, 5.988, 14.023], [7.146, 4.986, 13.905], [1.455, 6.671, 14.682], [3.408, 7.954, 19.163], [0.76, 4.225, 14.408], [6.273, 7.973, 19.395], [4.947, 0.524, 12.876], [8.691, 7.44, 14.446], [0.977, 10.434, 14.311], [6.58, 8.312, 14.236], [3.752, 7.201, 14.47], [3.372, 8.804, 17.84], [6.552, 9.588, 18.736], [1.242, 5.488, 13.598], [0.715, 6.24, 17.262]]}, "structure_after_r2SCAN": {"cell_angstrom": [10.5, 10.5, 28.0], "elements": "O O Si Si Si O O O Si O O Si O O Si O Si O Si Si O O O O O Si O Si O O O O Si O Si Si O O Si O O O O Si O O O O O O Si O O Si O O O O O O Si O Si O Si Si O O O Si Si O O O O O O O Hf O O Hf O Hf O Hf Hf O Hf O Hf Hf O O Hf O O O Hf O O O O O O Hf O O Hf O O Hf O O Hf O Hf O Hf O Hf Hf Hf O Hf O Hf O O O Hf O O O O O O O O O Hf O O Hf O O O Y O O O Be O Be Be Be Y Be O Be O", "tags": "11100011100110011011101000011110000000100010011110101111001111101011100022111121112122111221121122212221122111211111211112212211121212112211111211111111111111111", "positions_angstrom": [[4.637, 10.023, 10.717], [9.548, 0.598, 10.604], [0.925, 6.679, 10.95], [5.177, 0.056, 6.81], [10.236, 8.836, 7.196], [8.065, 0.122, 8.509], [9.935, 0.464, 14.837], [2.014, 10.622, 10.583], [6.97, 2.945, 10.828], [1.141, 4.42, 7.589], [4.697, 5.555, 5.629], [4.622, 4.143, 16.187], [8.547, 3.007, 10.337], [2.021, 5.082, 5.224], [1.091, 3.98, 6.023], [1.364, 8.207, 10.968], [4.798, 9.631, 12.332], [6.965, 6.523, 6.772], [9.022, 9.938, 9.631], [4.879, 4.939, 9.439], [1.123, 6.233, 9.409], [5.476, 10.496, 8.373], [8.039, 6.723, 9.164], [4.266, 1.364, 6.41], [8.49, 2.088, 6.78], [3.159, 6.142, 5.755], [2.283, 10.496, 5.439], [5.05, 0.727, 9.781], [1.686, 5.802, 12.044], [0.874, 2.348, 9.943], [5.038, 6.39, 10.207], [9.384, 10.019, 6.4], [2.674, 8.983, 5.953], [4.204, 9.258, 6.53], [2.622, 1.268, 6.423], [8.585, 3.684, 6.436], [8.774, 4.814, 7.617], [2.877, 6.382, 7.342], [2.183, 1.362, 9.578], [6.706, 0.15, 6.203], [2.934, 7.616, 5.071], [1.292, 8.655, 6.784], [0.82, 9.978, 12.853], [8.154, 0.487, 6.931], [1.854, 2.555, 5.844], [8.368, 8.804, 10.6], [3.274, 4.712, 9.268], [6.921, 3.241, 12.464], [5.854, 4.011, 10.343], [9.471, 7.399, 7.003], [8.432, 10.362, 14.729], [7.084, 4.106, 5.845], [7.347, 6.422, 11.635], [9.93, 2.158, 10.752], [6.36, 1.515, 10.382], [5.852, 8.389, 11.871], [10.009, 3.853, 5.59], [5.543, 4.683, 7.993], [3.247, 9.021, 12.544], [9.821, 6.601, 11.176], [8.443, 7.183, 10.641], [5.182, 6.115, 12.973], [1.844, 9.511, 11.748], [2.164, 1.002, 7.983], [5.726, 6.82, 11.607], [2.068, 5.464, 8.405], [10.118, 2.53, 12.319], [3.774, 1.795, 9.727], [8.864, 3.735, 15.135], [8.352, 6.4, 7.635], [6.032, 5.204, 6.519], [10.206, 9.215, 8.776], [9.519, 3.567, 21.107], [2.013, 10.428, 20.489], [9.715, 1.922, 18.991], [7.098, 7.274, 14.93], [9.676, 7.918, 15.624], [2.747, 5.302, 18.759], [3.456, 8.828, 20.937], [10.56, 3.868, 16.995], [7.616, 9.866, 16.119], [1.204, 8.277, 16.009], [10.098, 8.911, 22.752], [5.942, 3.854, 19.64], [2.044, 1.833, 22.414], [3.225, 1.791, 20.751], [7.911, 7.677, 16.889], [5.036, 5.833, 19.887], [6.058, 0.627, 17.037], [4.273, 3.61, 20.903], [8.831, 1.648, 20.903], [0.757, 0.556, 18.737], [7.29, 2.163, 17.177], [6.955, 4.984, 21.648], [6.037, 0.442, 20.086], [2.056, 9.844, 15.184], [9.91, 7.261, 20.866], [7.357, 7.974, 22.678], [6.081, 6.848, 21.727], [8.44, 5.691, 16.745], [10.024, 10.403, 20.612], [1.649, 3.783, 20.614], [2.125, 8.879, 22.567], [6.954, 2.294, 20.576], [5.244, 9.054, 14.044], [0.77, 7.154, 22.327], [1.867, 7.043, 20.628], [2.155, 2.037, 19.066], [8.565, 3.657, 17.393], [10.415, 5.29, 19.325], [2.037, 5.258, 22.636], [2.862, 1.177, 15.973], [4.983, 1.27, 15.48], [8.186, 9.074, 13.736], [10.399, 2.605, 14.207], [6.119, 7.422, 17.861], [8.864, 5.471, 20.868], [5.312, 4.431, 17.676], [1.315, 3.937, 18.563], [3.333, 3.177, 16.381], [10.197, 5.558, 15.548], [3.168, 5.404, 20.928], [0.656, 3.616, 22.308], [1.109, 9.085, 17.996], [8.526, 8.771, 21.274], [10.04, 1.651, 22.595], [4.305, 6.466, 17.901], [7.828, 4.441, 19.117], [7.595, 1.131, 14.199], [7.524, 10.564, 21.271], [5.932, 1.993, 13.827], [10.06, 5.442, 22.648], [1.146, 1.183, 16.975], [5.541, 8.619, 20.49], [7.514, 7.288, 20.212], [3.271, 7.909, 16.585], [4.086, 6.994, 21.989], [4.452, 0.252, 21.175], [3.953, 10.432, 17.357], [9.18, 8.019, 18.391], [0.426, 7.245, 18.897], [5.173, 1.835, 18.905], [5.668, 3.8, 14.965], [0.832, 10.501, 22.201], [1.669, 1.664, 14.357], [4.182, 5.705, 15.929], [9.18, 6.19, 13.899], [7.243, 5.177, 13.808], [1.556, 6.852, 14.542], [3.514, 8.196, 18.999], [0.827, 4.412, 14.273], [6.399, 8.232, 19.224], [4.964, 0.721, 12.796], [8.764, 7.644, 14.304], [1.024, 10.635, 14.191], [6.676, 8.522, 14.069], [3.844, 7.389, 14.348], [3.421, 9.042, 17.676], [6.679, 9.813, 18.573], [1.357, 5.652, 13.484], [0.827, 6.487, 17.108]]}, "run_times": ["melt and quench of 2 cells with the learned potential PET-MAD, 64 runs (161 atoms): 2,073 to 7,025 s each on 4 vCPUs (AMD EPYC, Intel Xeon).", "r²SCAN relaxation, 128 runs (161 atoms): 112 to 794 s each on 16 vCPUs (AMD EPYC, Intel Xeon).", "HSE06 single point, 4 runs (161 atoms): 350 to 705 s each on 16 vCPUs (AMD EPYC, Intel Xeon)."]}